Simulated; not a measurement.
{"formula": "CsPbTmBr6", "space_group": "P312", "property": "band gap", "method": {"name": "HSE06, without phonons or spin–orbit coupling, but for the values that name the coupling", "program": "Our DFT code (and our DFT code for the ground state's spin–orbit coupling)", "known_error": "In our tests on ten halides of Tl or Pb, HSE06 without spin–orbit coupling missed the measured gap by 0.3 eV on average, either way."}, "notes": ["HSE06's band edges were sought on its k-mesh, at points where the ground state's bands lie at or near their edges, and where its own levels pointed to a narrower gap. So a place that symmetry doesn't fix is usually taken from those bands, and is only rough.", "Real 4f levels can lie within the gap, and absorb light below it.", "In our tests on five halides of Tl or Pb, HSE06's gap with the coupling was 0.4 to 1.0 eV narrower than the measured one.", "Coordinates of k are in the reciprocal axes of the conventional cell.", "The remaining notes are on the crystal's structure and ground state.", "Tm is calculated as trivalent, with its 4f electrons held in the core, so their moment and levels are left out. Its PAW file is pslibrary's, regenerated with an added f projector that was set by agreement with VASP.", "Tm's empty 4f level may really lie below the conduction band, and narrow the gap."], "values": {"band_gap_eV": 4.93, "gap_type": "indirect, but nearly direct", "valence_top_at": "near k = (0.33, 0.33, 0.35)", "conduction_bottom_at": "near k = (0.33, 0.33, 0.23)", "least_direct_gap_eV": 4.94, "least_direct_gap_at": "near k = (0.33, 0.33, 0.23)", "band_gap_with_spin_orbit_eV": 3.95, "least_direct_gap_with_spin_orbit_eV": 3.96}, "structure": {"cell": {"a": 7.576, "c": 7.449}, "sites": [["Cs", "1a", 0, 0, 0], ["Pb", "1d", "1/3", "2/3", 0.5], ["Tm", "1f", "2/3", "1/3", 0.5], ["Br", "6l", 0.3913, 0.0258, 0.7201]], "relaxed_in": "r²SCAN+rVV10", "starting_structure": "a calculated one from the Alexandria database"}, "ground_state": {"method": "r²SCAN+rVV10", "program": "Our DFT code, and our DFT code for spin–orbit coupling", "energy_above_hull_meV_per_atom": 47, "band_gap_eV": 4.43, "band_gap_with_spin_orbit_eV": 3.44, "magnetic_order_without_4f_moments": "none"}, "notes_on_the_results": {"notes": ["At their nearest, the two edges' k-points lie 0.10 Å⁻¹ apart.", "The gap with spin–orbit coupling is HSE06's, less the 0.98 eV that the coupling takes from the gap in r²SCAN+rVV10 on this structure. That is only an estimate. The least direct gap with it is estimated in the same way. HSE06 itself wasn't run with the coupling, which the build that ran it can't add with 4f electrons in the core.", "The remaining notes are on the crystal's structure and ground state.", "The earlier builds can't add it with PAW files that hold 4f electrons in the core. The two runs' gaps are 3.44 eV with the coupling and 4.42 eV without it, and the gap that is given adds that change to the ground state's own."]}, "run_times": {"this_property": ["Our DFT code, HSE06 single point with band energies (9 atoms, 3×3×3 k-mesh, bands at 6 k-points): 2.0 min on 16 vCPUs (Intel Xeon)."]}}